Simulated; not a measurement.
{"series": "La on Sr in cubic SrTiO₃", "what_changes": "the dopant's concentration, and with it the shape of its ordered array", "about": "These values are gathered from the members' own records, and the series may have further members that aren't given here. A pair of members is compared in the methods that have both. The methods disagree on it if two put it in opposite orders, each by more than any stated margin, and it's otherwise too close to tell if one is within that margin. Signs are counted likewise. A percentage is null where the mean size is within the margin. Agreement between methods doesn't show that they're right.", "quantities": [{"quantity": "free electrons for each dopant, with holes negative", "methods_and_checks": ["Plane-wave PAW calculations in VASP 6.6.1 (our patched build) of ordered supercells with the undoped lattice, on r²SCAN's structures (with rVV10 in a layered host), with no spin–orbit coupling. Our own script unfolds their bands onto the host's."], "members": [{"member": "3.7% of the Sr sites (6.2×10²⁰ cm⁻³)", "note": "Some starts went lower by distorting the host throughout the cell, and those forms weren't taken.", "r²SCAN": 1.0, "TASK": 1.0, "LAK": 1.0}, {"member": "6.25% of the Sr sites (1.0×10²¹ cm⁻³)", "note": "Some starts went lower by distorting the host throughout the cell, and those forms weren't taken.", "HSE06": 1.0, "r²SCAN": 1.0, "TASK": 1.0, "LAK": 1.0}, {"member": "12.5% of the Sr sites (2.1×10²¹ cm⁻³)", "note": "Some starts went lower by distorting the host throughout the cell, and those forms weren't taken.", "HSE06": 1.0, "r²SCAN": 1.0, "TASK": 1.0, "LAK": 1.0}], "agreement": {"margin": 0.15, "all methods": {"on_each_member's_sign": {"agree": 3, "disagree": 0}, "on_each_pair's_order": {"agree": 0, "disagree": 0, "too_close_to_tell": 3}}, "TASK against r²SCAN": {"on_each_member's_sign": {"agree": 3, "disagree": 0}, "on_each_pair's_order": {"agree": 0, "disagree": 0, "too_close_to_tell": 3}, "mean_difference": 0.0, "mean_absolute_difference_as_percent_of_the_mean_size": 0.0, "mean_absolute_difference_in_changes_between_members_as_percent_of_their_mean_size": null}, "LAK against r²SCAN": {"on_each_member's_sign": {"agree": 3, "disagree": 0}, "on_each_pair's_order": {"agree": 0, "disagree": 0, "too_close_to_tell": 3}, "mean_difference": 0.0, "mean_absolute_difference_as_percent_of_the_mean_size": 0.0, "mean_absolute_difference_in_changes_between_members_as_percent_of_their_mean_size": null}, "HSE06 against r²SCAN": {"on_each_member's_sign": {"agree": 2, "disagree": 0}, "on_each_pair's_order": {"agree": 0, "disagree": 0, "too_close_to_tell": 1}, "mean_difference": 0.0, "mean_absolute_difference_as_percent_of_the_mean_size": 0.0, "mean_absolute_difference_in_changes_between_members_as_percent_of_their_mean_size": null}}}, {"quantity": "the change in the gap between the host's band edges, at the undoped lattice, in eV", "methods_and_checks": ["Plane-wave PAW calculations in VASP 6.6.1 (our patched build) of ordered supercells with the undoped lattice, on r²SCAN's structures (with rVV10 in a layered host), with no spin–orbit coupling. Our own script unfolds their bands onto the host's. None of these functionals has the carriers' dynamical screening, which narrows a real doped crystal's gap, and only the hybrid has part of their exchange. The gap's narrowing by carriers missed our check: for Si in β-Ga₂O₃ and Zn in GaAs, HSE06 gave only about 12% of that inferred from measurements, and the meta-GGAs about 5%. For 11 isovalent dopants in tetrahedral hosts and In₂O₃, HSE06's change of gap, with the lattice free, always had the measured sign, and a median error of 0.02 eV, or 18% (15 to 34% in the meta-GGAs). It missed our check on the differences between one host's dopants. The array's shape matters. For 147 dopants in two shapes of cell, scaled to one concentration, r²SCAN's change of gap differed by a median of 0.012 eV (28% of it), and for one in ten by over 0.04 eV, or more than its own size. The edges are the host's own, at R and at Γ, and each is the mean of any states that the dopant splits, at one k-point of the cell. Its own states, a split-off one or another valley may lie further into the gap."], "members": [{"member": "3.7% of the Sr sites (6.2×10²⁰ cm⁻³)", "note": "Some starts went lower by distorting the host throughout the cell, and those forms weren't taken.", "r²SCAN": 0.071, "TASK": 0.079, "LAK": 0.072}, {"member": "6.25% of the Sr sites (1.0×10²¹ cm⁻³)", "note": "Some starts went lower by distorting the host throughout the cell, and those forms weren't taken.", "HSE06": 0.082, "r²SCAN": 0.116, "TASK": 0.131, "LAK": 0.117}, {"member": "12.5% of the Sr sites (2.1×10²¹ cm⁻³)", "note": "Some starts went lower by distorting the host throughout the cell, and those forms weren't taken.", "HSE06": 0.173, "r²SCAN": 0.229, "TASK": 0.258, "LAK": 0.232}], "agreement": {"margin": 0.01, "all methods": {"on_each_member's_sign": {"agree": 3, "disagree": 0}, "on_each_pair's_order": {"agree": 3, "disagree": 0}}, "TASK against r²SCAN": {"on_each_member's_sign": {"agree": 3, "disagree": 0}, "on_each_pair's_order": {"agree": 3, "disagree": 0}, "mean_difference": 0.0173, "mean_absolute_difference_as_percent_of_the_mean_size": 12.5, "mean_absolute_difference_in_changes_between_members_as_percent_of_their_mean_size": 13.3}, "LAK against r²SCAN": {"on_each_member's_sign": {"agree": 3, "disagree": 0}, "on_each_pair's_order": {"agree": 3, "disagree": 0}, "mean_difference": 0.00167, "mean_absolute_difference_as_percent_of_the_mean_size": 1.2, "mean_absolute_difference_in_changes_between_members_as_percent_of_their_mean_size": 1.3}, "HSE06 against r²SCAN": {"on_each_member's_sign": {"agree": 2, "disagree": 0}, "on_each_pair's_order": {"agree": 1, "disagree": 0}, "mean_difference": -0.045, "mean_absolute_difference_as_percent_of_the_mean_size": 26.1, "mean_absolute_difference_in_changes_between_members_as_percent_of_their_mean_size": 19.5}}}, {"quantity": "the change in the gap once the lattice is free, in eV", "methods_and_checks": ["Plane-wave PAW calculations in VASP 6.6.1 (our patched build) of ordered supercells with the undoped lattice, on r²SCAN's structures (with rVV10 in a layered host), with no spin–orbit coupling. Our own script unfolds their bands onto the host's. None of these functionals has the carriers' dynamical screening, which narrows a real doped crystal's gap, and only the hybrid has part of their exchange. The gap's narrowing by carriers missed our check: for Si in β-Ga₂O₃ and Zn in GaAs, HSE06 gave only about 12% of that inferred from measurements, and the meta-GGAs about 5%. For 11 isovalent dopants in tetrahedral hosts and In₂O₃, HSE06's change of gap, with the lattice free, always had the measured sign, and a median error of 0.02 eV, or 18% (15 to 34% in the meta-GGAs). It missed our check on the differences between one host's dopants. The array's shape matters. For 147 dopants in two shapes of cell, scaled to one concentration, r²SCAN's change of gap differed by a median of 0.012 eV (28% of it), and for one in ten by over 0.04 eV, or more than its own size. The edges are the host's own, at R and at Γ, and each is the mean of any states that the dopant splits, at one k-point of the cell. Its own states, a split-off one or another valley may lie further into the gap. To that is added the undoped host's change of gap, in r²SCAN, under the strain that would free the doped cell."], "members": [{"member": "3.7% of the Sr sites (6.2×10²⁰ cm⁻³)", "note": "Some starts went lower by distorting the host throughout the cell, and those forms weren't taken.", "r²SCAN": 0.069, "TASK": 0.077, "LAK": 0.07}, {"member": "6.25% of the Sr sites (1.0×10²¹ cm⁻³)", "note": "Some starts went lower by distorting the host throughout the cell, and those forms weren't taken.", "HSE06": 0.079, "r²SCAN": 0.113, "TASK": 0.128, "LAK": 0.114}, {"member": "12.5% of the Sr sites (2.1×10²¹ cm⁻³)", "note": "Some starts went lower by distorting the host throughout the cell, and those forms weren't taken.", "HSE06": 0.167, "r²SCAN": 0.223, "TASK": 0.252, "LAK": 0.226}], "agreement": {"margin": 0.01, "all methods": {"on_each_member's_sign": {"agree": 3, "disagree": 0}, "on_each_pair's_order": {"agree": 3, "disagree": 0}}, "TASK against r²SCAN": {"on_each_member's_sign": {"agree": 3, "disagree": 0}, "on_each_pair's_order": {"agree": 3, "disagree": 0}, "mean_difference": 0.0173, "mean_absolute_difference_as_percent_of_the_mean_size": 12.8, "mean_absolute_difference_in_changes_between_members_as_percent_of_their_mean_size": 13.6}, "LAK against r²SCAN": {"on_each_member's_sign": {"agree": 3, "disagree": 0}, "on_each_pair's_order": {"agree": 3, "disagree": 0}, "mean_difference": 0.00167, "mean_absolute_difference_as_percent_of_the_mean_size": 1.2, "mean_absolute_difference_in_changes_between_members_as_percent_of_their_mean_size": 1.3}, "HSE06 against r²SCAN": {"on_each_member's_sign": {"agree": 2, "disagree": 0}, "on_each_pair's_order": {"agree": 1, "disagree": 0}, "mean_difference": -0.045, "mean_absolute_difference_as_percent_of_the_mean_size": 26.8, "mean_absolute_difference_in_changes_between_members_as_percent_of_their_mean_size": 20.0}}}, {"quantity": "the Fermi level's depth into the conduction band, in eV", "methods_and_checks": ["Plane-wave PAW calculations in VASP 6.6.1 (our patched build) of ordered supercells with the undoped lattice, on r²SCAN's structures (with rVV10 in a layered host), with no spin–orbit coupling. Our own script unfolds their bands onto the host's. The rise of the absorption edge, or of the Fermi level over the valence edge, missed our check: for 10 donors in oxides and GaN, HSE06's was always above the measured one, by a median of 0.24 eV, or 82%, and the meta-GGAs' by 0.23 to 0.29 eV. It had the right order in 39 of the 41 pairs of one lab's samples that differ by over 0.05 eV. Between two shapes of cell, for 120 donors and acceptors in r²SCAN, the dopant's effect on the Fermi level differed by a median of 0.006 eV (2% of its depth), and for one in ten by over 0.04 eV (9%). Its effect on the mass differed by under 4% of the mass for nine in ten."], "members": [{"member": "3.7% of the Sr sites (6.2×10²⁰ cm⁻³)", "note": "Some starts went lower by distorting the host throughout the cell, and those forms weren't taken.", "r²SCAN": 0.111, "TASK": 0.102, "LAK": 0.107}, {"member": "6.25% of the Sr sites (1.0×10²¹ cm⁻³)", "note": "Some starts went lower by distorting the host throughout the cell, and those forms weren't taken.", "HSE06": 0.177, "r²SCAN": 0.151, "TASK": 0.137, "LAK": 0.147}, {"member": "12.5% of the Sr sites (2.1×10²¹ cm⁻³)", "note": "Some starts went lower by distorting the host throughout the cell, and those forms weren't taken.", "HSE06": 0.257, "r²SCAN": 0.219, "TASK": 0.201, "LAK": 0.213}], "agreement": {"margin": 0.03, "all methods": {"on_each_member's_sign": {"agree": 3, "disagree": 0}, "on_each_pair's_order": {"agree": 3, "disagree": 0}}, "TASK against r²SCAN": {"on_each_member's_sign": {"agree": 3, "disagree": 0}, "on_each_pair's_order": {"agree": 3, "disagree": 0}, "mean_difference": -0.0137, "mean_absolute_difference_as_percent_of_the_mean_size": 8.5, "mean_absolute_difference_in_changes_between_members_as_percent_of_their_mean_size": 8.3}, "LAK against r²SCAN": {"on_each_member's_sign": {"agree": 3, "disagree": 0}, "on_each_pair's_order": {"agree": 3, "disagree": 0}, "mean_difference": -0.00467, "mean_absolute_difference_as_percent_of_the_mean_size": 2.9, "mean_absolute_difference_in_changes_between_members_as_percent_of_their_mean_size": 1.9}, "HSE06 against r²SCAN": {"on_each_member's_sign": {"agree": 2, "disagree": 0}, "on_each_pair's_order": {"agree": 1, "disagree": 0}, "mean_difference": 0.032, "mean_absolute_difference_as_percent_of_the_mean_size": 17.3, "mean_absolute_difference_in_changes_between_members_as_percent_of_their_mean_size": 17.6}}}, {"quantity": "the electrons' optical mass, in free electron masses", "methods_and_checks": ["Plane-wave PAW calculations in VASP 6.6.1 (our patched build) of ordered supercells with the undoped lattice, on r²SCAN's structures (with rVV10 in a layered host), with no spin–orbit coupling. Our own script unfolds their bands onto the host's. The masses missed our check against measured plasma energies: for 10 pairs of host and dopant, HSE06's median error was 32%, and the meta-GGAs' 19 to 34%. In HSE06, Mo in In₂O₃ got no mass, and counts as a miss. P in Ge was within 1%, Sn in In₂O₃ about 10% too light, C in GaAs 45% too heavy, and Nb in SrTiO₃ 65% too light. Two labs' masses for Al in ZnO themselves differ by a factor of 1.8. Between two shapes of cell, for 120 donors and acceptors in r²SCAN, the dopant's effect on the Fermi level differed by a median of 0.006 eV (2% of its depth), and for one in ten by over 0.04 eV (9%). Its effect on the mass differed by under 4% of the mass for nine in ten."], "members": [{"member": "3.7% of the Sr sites (6.2×10²⁰ cm⁻³)", "note": "Some starts went lower by distorting the host throughout the cell, and those forms weren't taken.", "r²SCAN": 0.723, "TASK": 0.751, "LAK": 0.756}, {"member": "6.25% of the Sr sites (1.0×10²¹ cm⁻³)", "note": "Some starts went lower by distorting the host throughout the cell, and those forms weren't taken.", "HSE06": 0.685, "r²SCAN": 0.746, "TASK": 0.769, "LAK": 0.778}, {"member": "12.5% of the Sr sites (2.1×10²¹ cm⁻³)", "note": "Some starts went lower by distorting the host throughout the cell, and those forms weren't taken.", "HSE06": 0.729, "r²SCAN": 0.81, "TASK": 0.833, "LAK": 0.844}], "agreement": {"margin": 0.06, "all methods": {"on_each_member's_sign": {"agree": 3, "disagree": 0}, "on_each_pair's_order": {"agree": 1, "disagree": 0, "too_close_to_tell": 2}}, "TASK against r²SCAN": {"on_each_member's_sign": {"agree": 3, "disagree": 0}, "on_each_pair's_order": {"agree": 2, "disagree": 0, "too_close_to_tell": 1}, "mean_difference": 0.0247, "mean_absolute_difference_as_percent_of_the_mean_size": 3.2, "mean_absolute_difference_in_changes_between_members_as_percent_of_their_mean_size": null}, "LAK against r²SCAN": {"on_each_member's_sign": {"agree": 3, "disagree": 0}, "on_each_pair's_order": {"agree": 2, "disagree": 0, "too_close_to_tell": 1}, "mean_difference": 0.033, "mean_absolute_difference_as_percent_of_the_mean_size": 4.3, "mean_absolute_difference_in_changes_between_members_as_percent_of_their_mean_size": null}, "HSE06 against r²SCAN": {"on_each_member's_sign": {"agree": 2, "disagree": 0}, "on_each_pair's_order": {"agree": 0, "disagree": 0, "too_close_to_tell": 1}, "mean_difference": -0.071, "mean_absolute_difference_as_percent_of_the_mean_size": 9.1, "mean_absolute_difference_in_changes_between_members_as_percent_of_their_mean_size": 31.3}}}, {"quantity": "the electrons' optical mass over that of the undoped host's rigid bands with as many, less one, in %", "methods_and_checks": ["Plane-wave PAW calculations in VASP 6.6.1 (our patched build) of ordered supercells with the undoped lattice, on r²SCAN's structures (with rVV10 in a layered host), with no spin–orbit coupling. Our own script unfolds their bands onto the host's. Between two shapes of cell, for 120 donors and acceptors in r²SCAN, the dopant's effect on the Fermi level differed by a median of 0.006 eV (2% of its depth), and for one in ten by over 0.04 eV (9%). Its effect on the mass differed by under 4% of the mass for nine in ten."], "members": [{"member": "3.7% of the Sr sites (6.2×10²⁰ cm⁻³)", "note": "Some starts went lower by distorting the host throughout the cell, and those forms weren't taken.", "r²SCAN": 2.0, "TASK": 1.0, "LAK": 1.0}, {"member": "6.25% of the Sr sites (1.0×10²¹ cm⁻³)", "note": "Some starts went lower by distorting the host throughout the cell, and those forms weren't taken.", "HSE06": 0.0, "r²SCAN": 2.0, "TASK": 2.0, "LAK": 2.0}, {"member": "12.5% of the Sr sites (2.1×10²¹ cm⁻³)", "note": "Some starts went lower by distorting the host throughout the cell, and those forms weren't taken.", "HSE06": 0.0, "r²SCAN": 4.0, "TASK": 4.0, "LAK": 3.0}], "agreement": {"margin": 8.0, "all methods": {"on_each_member's_sign": {"agree": 0, "disagree": 0, "too_close_to_tell": 3}, "on_each_pair's_order": {"agree": 0, "disagree": 0, "too_close_to_tell": 3}}, "TASK against r²SCAN": {"on_each_member's_sign": {"agree": 0, "disagree": 0, "too_close_to_tell": 3}, "on_each_pair's_order": {"agree": 0, "disagree": 0, "too_close_to_tell": 3}, "mean_difference": -0.333, "mean_absolute_difference_as_percent_of_the_mean_size": null, "mean_absolute_difference_in_changes_between_members_as_percent_of_their_mean_size": null}, "LAK against r²SCAN": {"on_each_member's_sign": {"agree": 0, "disagree": 0, "too_close_to_tell": 3}, "on_each_pair's_order": {"agree": 0, "disagree": 0, "too_close_to_tell": 3}, "mean_difference": -0.667, "mean_absolute_difference_as_percent_of_the_mean_size": null, "mean_absolute_difference_in_changes_between_members_as_percent_of_their_mean_size": null}, "HSE06 against r²SCAN": {"on_each_member's_sign": {"agree": 0, "disagree": 0, "too_close_to_tell": 2}, "on_each_pair's_order": {"agree": 0, "disagree": 0, "too_close_to_tell": 1}, "mean_difference": -3.0, "mean_absolute_difference_as_percent_of_the_mean_size": null, "mean_absolute_difference_in_changes_between_members_as_percent_of_their_mean_size": null}}}, {"quantity": "the lattice's mean linear strain over the dopants' density, in Å³", "methods_and_checks": ["r²SCAN in VASP 6.6.1 (our patched build): the stress of an ordered supercell, relaxed at the undoped lattice, over the host's stiffness. Against measured lattices, for 17 dopants in Si, Ge, diamond, GaAs, GaSb and two oxides, the median error in the strain over the dopants' density was 0.25 Å³, or 9%, with every sign right, which passed our check. In those oxides, Nb's in SrTiO₃ was 1% too large, and Sn's in In₂O₃ 37% too small. It has no layered host."], "members": [{"member": "3.7% of the Sr sites (6.2×10²⁰ cm⁻³)", "note": "Some starts went lower by distorting the host throughout the cell, and those forms weren't taken.", "r²SCAN": 0.44}, {"member": "6.25% of the Sr sites (1.0×10²¹ cm⁻³)", "note": "Some starts went lower by distorting the host throughout the cell, and those forms weren't taken.", "r²SCAN": 0.44}, {"member": "12.5% of the Sr sites (2.1×10²¹ cm⁻³)", "note": "Some starts went lower by distorting the host throughout the cell, and those forms weren't taken.", "r²SCAN": 0.43}]}]}